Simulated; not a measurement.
{"formula": "PbTcBr6", "space_group": "C2/m", "property": "effective masses", "method": {"name": "r²SCAN+rVV10 without spin–orbit coupling or phonons, as the bare bands' conductivity masses, averaged over each edge's carriers at 300 K", "program": "The DFT code and BoltzTraP2 26.3.1"}, "notes": ["A carrier's mass is the harmonic mean over directions.", "The distance to the next band is the least at one k-point, among the states within 0.1 eV of the edge.", "Spin–orbit coupling on its heavy atoms can change the masses markedly.", "The moments are held in their order, which a real crystal may have lost at 300 K. Another order, even of nearly the same energy, can halve or double a heavy mass.", "The remaining notes are on the crystal's structure and ground state.", "Without a U, the gap in r²SCAN+rVV10 of a compound with moments on an open d shell can be several times too narrow.", "r²SCAN+rVV10 can choose the wrong magnetic order, or give one to a crystal that really has none."], "caution": "Some of these results are doubtful; see the notes after them.", "values": {"electron_mass_mₑ": 7.4, "electron_masses_by_direction_mₑ": {"at 8° from the normal to the ab plane": 5.7, "along b": 6.8, "at 8° from a": 12}, "electron_density_of_states_mass_mₑ": 8.5, "effective_density_of_conduction_states_at_300_K_per_cm3": 6.2e+20, "distance_to_the_next_conduction_band_of_its_spin_eV": 0.0, "hole_mass_mₑ": 1.8, "hole_masses_by_direction_mₑ": {"at 3° from c": 0.77, "along b": 3.1, "at 3° from the normal to the bc plane": 19}, "hole_density_of_states_mass_mₑ": 5.5, "effective_density_of_valence_states_at_300_K_per_cm3": 3.2e+20, "distance_to_the_next_valence_band_of_its_spin_eV": 0.2}, "structure": {"cell": {"a": 8.368, "b": 9.988, "c": 7.453, "beta": 116.74}, "sites": [["Pb", "2a", 0, 0, 0], ["Tc", "2c", 0, 0, 0.5], ["Br", "4i", 0.2741, 0, 0.4438], ["Br", "8j", 0.1346, 0.1782, 0.7661]], "relaxed_in": "r²SCAN+rVV10", "starting_structure": "a calculated one from the Alexandria database"}, "ground_state": {"method": "r²SCAN+rVV10", "program": "dft", "energy_above_hull_meV_per_atom": 51, "magnetic_order": "antiferromagnetic"}, "notes_on_the_results": {"notes": ["The magnetic cell is twice as large as the crystal's primitive cell. That folds the bands, so the next band can be the same one, brought from another wavevector."], "on_the_method": {"known_error": "We have no test on magnets or on bands as narrow as its electrons', whose masses depend strongly on the functional, and whose real carriers often hop as small polarons."}}, "run_times": {"this_property": ["r²SCAN+rVV10 single point with band energies, 6 runs (16 atoms, 72 k-points, spin-polarised): from 8 s (bands at 1 k-point) to 1.7 min (bands at 320 k-points) on 16 vCPUs, summing to 5.2 min.", "BoltzTraP2, band interpolation and Boltzmann transport (16 atoms, 16 bands, 506 irreducible k-points): 6 s on 4 vCPUs (Intel Xeon).", "Together these used 83 vCPU-minutes."]}}